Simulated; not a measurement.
{"formula": "AgCuTiS3", "space_group": "P2_1/m", "property": "spin–orbit splittings at the band edges", "method": {"name": "r²SCAN with spin–orbit coupling", "program": "dft", "known_error": "In our tests on 11 semiconductors with no atom heavier than tellurium, r²SCAN's split-off energies were typically 5% under the measured ones (in Carrier and Wei, arXiv:cond-mat/0403409), while its gaps are usually too narrow, and its spin splittings have had only one test against measurement (Sakano et al., arXiv:1205.3005)."}, "notes": ["The bands, and so the gap, were made self-consistent with spin–orbit coupling, with no atom moved.", "The crystal has an inversion, which with time reversal keeps every level twofold, so no band's spins are split.", "Coordinates of k are in the reciprocal axes of the conventional cell.", "The remaining notes are on the crystal's structure and ground state.", "r²SCAN puts Cu's and Ag's filled d levels too high, so such a compound's gap is typically 0.6 to 1.1 eV too narrow, and can close."], "structure": {"cell": {"a": 7.037, "b": 3.552, "c": 9.198, "beta": 107.45}, "sites": [["Ag", "2e", 0.1257, 0.25, 0.129], ["Cu", "2e", 0.8728, 0.25, 0.4253], ["Ti", "2e", 0.352, 0.25, 0.8056], ["S", "2e", 0.0031, 0.25, 0.6892], ["S", "2e", 0.5411, 0.25, 0.326], ["S", "2e", 0.6933, 0.25, 1.0071]], "relaxed_in": "r²SCAN", "starting_structure": "a calculated one from the Alexandria database"}, "values": {"r²SCAN_gap_without_the_coupling_eV": 0.35, "r²SCAN_gap_with_the_coupling_eV": 0.35, "valence_top_at": "zone-boundary point k = (0.5, 0, −0.5)", "conduction_bottom_at": "zone-boundary point k = (0.5, 0, −0.5)", "valence_spin_splitting_meV": 0, "valence_spin_splitting_coefficient_α_eV_Å": 0, "conduction_spin_splitting_meV": 0, "conduction_spin_splitting_coefficient_α_eV_Å": 0}, "ground_state": {"method": "r²SCAN", "program": "dft", "energy_above_hull_meV_per_atom": 40, "magnetic_order": "none"}, "notes_on_the_results": {"notes": ["Without the coupling, neither edge is a threefold level that lies clear of the other bands, so no split-off energy is given."]}, "run_times": {"this_property": ["r²SCAN+SOC single point with band energies (12 atoms, 70 k-points, with a search for the band edges over many further k-points): 19 s on 16 vCPUs (AMD EPYC)."]}}